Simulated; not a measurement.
{"material": "amorphous Si₇₅Zr₂₅ oxynitride with 59% N", "nominal_atomic_percent": {"N": 35.81, "O": 24.89, "Si": 29.48, "Zr": 9.83}, "how_its_cells_were_made": "The learned potential PET-MAD-S 1.6 cooled 6 melts of about 100 atoms (starting temperature 3700 to 4300 K) at 82 to 95 K/ps, with its pressure corrected to DFT's, to 45% of their starting temperature, and then to 300 K in a few ps. VASP, in r²SCAN+rVV10 without spin, then relaxed each glass's atoms and volume at 0 K. Springs kept the hot anions from pairing. So fast a quench leaves more disorder than a real glass has, and the composition may really crystallise or unmix.", "cell": "Number 2 of 6. One cell's values scatter about the glass's.", "atoms_in_the_cell": {"N": 36, "O": 24, "Si": 29, "Zr": 10}, "structure": {"method": "A learned potential's quench, last relaxed in r²SCAN+rVV10 by our DFT code.", "cubic_cell_side_angstrom": 10.625, "positions_angstrom": {"N": [[9.41, 5.59, 3.23], [8.31, 5.7, 6.18], [4.96, 7.54, 8.93], [0.7, 6.47, 1.37], [1.33, 0.8, 1.73], [1.41, 7.91, 7.96], [1.5, 5.52, 3.7], [3.33, 2.92, 5.76], [8.01, 3.37, 4.44], [0.08, 7.38, 5.42], [5.46, 4.52, 10.01], [3.86, 2.01, 10.05], [5.88, 4.52, 6.03], [1.48, 4.31, 10.0], [7.81, 5.88, 8.77], [7.14, 0.8, 3.2], [2.93, 3.23, 2.84], [5.68, 10.43, 9.32], [5.11, 2.48, 7.78], [3.05, 9.76, 9.48], [6.64, 1.34, 5.86], [9.39, 0.57, 0.48], [4.18, 5.59, 4.0], [3.89, 4.72, 7.97], [6.97, 6.57, 0.54], [8.18, 0.66, 8.42], [6.92, 5.73, 3.69], [9.32, 3.11, 9.64], [5.46, 3.1, 3.87], [10.54, 5.28, 8.08], [3.87, 0.83, 4.18], [7.56, 8.74, 9.96], [2.53, 6.9, 9.99], [5.22, 7.18, 6.08], [0.71, 9.07, 0.03], [4.43, 9.63, 7.09]], "O": [[9.36, 7.71, 7.61], [8.36, 8.95, 4.49], [3.36, 9.41, 2.57], [8.06, 3.17, 7.19], [7.83, 3.91, 1.71], [3.11, 5.37, 1.38], [9.67, 8.48, 2.09], [9.59, 7.02, 10.35], [2.55, 6.07, 6.06], [5.14, 0.67, 1.27], [0.46, 3.85, 1.88], [2.73, 1.12, 7.65], [0.11, 9.86, 6.7], [5.06, 8.27, 0.97], [6.95, 2.02, 10.36], [7.06, 9.09, 2.11], [2.73, 7.86, 4.58], [1.22, 1.34, 5.55], [10.59, 10.45, 4.06], [6.96, 9.03, 7.28], [1.25, 1.12, 9.86], [5.64, 9.46, 4.79], [9.26, 1.23, 5.96], [1.01, 3.03, 7.68]], "Si": [[1.48, 6.74, 4.88], [8.05, 7.11, 9.92], [9.11, 6.07, 7.62], [7.97, 1.53, 6.92], [1.78, 5.72, 0.34], [6.68, 8.26, 0.8], [5.66, 8.82, 6.25], [3.87, 6.81, 5.19], [7.22, 9.86, 8.71], [2.95, 4.93, 3.03], [1.87, 8.48, 9.52], [1.98, 2.23, 6.68], [8.07, 4.58, 3.16], [0.39, 0.15, 0.4], [0.12, 8.25, 6.91], [7.67, 4.15, 5.95], [0.1, 3.82, 8.95], [6.87, 2.05, 4.25], [4.51, 3.41, 9.09], [5.67, 4.79, 4.27], [0.24, 5.32, 2.56], [10.44, 7.83, 0.86], [4.52, 9.24, 8.76], [2.76, 0.81, 9.28], [3.86, 2.51, 4.03], [8.63, 1.53, 9.93], [4.55, 3.68, 6.74], [10.51, 0.36, 5.58], [5.49, 1.11, 10.42]], "Zr": [[1.87, 2.68, 1.12], [5.3, 10.1, 2.86], [5.81, 6.06, 7.79], [8.6, 7.02, 4.5], [1.95, 5.87, 8.1], [2.12, 10.52, 3.4], [4.7, 0.85, 6.29], [8.7, 10.16, 2.93], [7.49, 4.29, 10.46], [4.68, 6.48, 0.11]]}}, "density": {"method": "The volume that VASP's r²SCAN+rVV10 gave after the learned potential's quench.", "known_error": "It was 4% from the measured density (root mean square) in 45 oxide glasses and dense films.", "g_per_cm3": 3.62}, "thermal_conductivity": {"method": "Calculated by the harmonic theory of Allen and Feldman, in r²SCAN+rVV10 without spin, by our plane-wave PAW DFT code. That relaxed the cell's atoms again at its volume, to 0.003 eV/Å, and found its force constants by perturbation theory, at 500 eV and Γ. They were interpolated to 4×4×4 wavevectors, with the long-ranged forces of the Born charges. A mode's diffusivity sums its couplings to the others by the heat flux, and we gave that sum's delta function a Gaussian's standard deviation of 1.6 meV, which is four spacings of the lower half of the modes. The modes have Bose–Einstein statistics, and the structure is frozen at every temperature. Anharmonicity, the long free paths of sound waves, any electrons' heat and a film's interfaces are left out.", "known_error": "It usually reads low, and it failed its check on films. For about 55 bulk oxide glasses at room temperature, it gave a median 0.8 of the measured value, and 0.65 to 1.1 for eight in ten. About a quarter of those were measured as diffusivities, which we multiplied by our own heat capacities. For 19 oxide and nitride films the median was 0.8 too, but that range was 0.5 to 1.6, and it predicted the changes between one laboratory's films no better than assuming none. In–Zn and In–Ga–Zn oxides read 0.45 to 0.75, and no oxide of Hf or Zr could be checked. Other temperatures are nearly unchecked, and the cold values can be much lower still, as Si₃N₄'s was at 100 K.", "at_300_k_w_per_m_k": 0.938, "along_x_y_and_z_at_300_k_w_per_m_k": [1.04, 0.914, 0.856], "by_temperature_w_per_m_k": {"100 K": 0.403, "150 K": 0.599, "200 K": 0.746, "250 K": 0.855, "300 K": 0.938, "400 K": 1.05, "500 K": 1.12, "600 K": 1.16}}, "dielectric_response": {"method": "Perturbation theory in r²SCAN+rVV10 by our DFT code, on a shifted 2×2×2 mesh, with the ions' part from the harmonic modes at Γ. One soft mode can dominate that part in a cell.", "known_error": "These weren't themselves checked against measurements. In 356 oxide cells both constants were a median 2% above those of a method in VASP, whose static constant erred by about 25% against measured oxides. That one was 1.6 to 1.8 times too high for five of nine films with much La or Zr, and only 0.4 to 0.6 of the four highest measured constants, those of Nb₂O₅, SrTa₂O₆, LaLuO₃ and a bismuth borate.", "electronic_dielectric_constant": 4.17, "static_dielectric_constant": 11.6, "mean_born_charges_e": {"N": -2.53, "O": -2.16, "Si": 3.32, "Zr": 4.66}}, "run_times": ["r²SCAN+rVV10 relaxation, perturbation theory with a field and Allen–Feldman sums in our DFT code (99 atoms): 424 s on 16 vCPUs (AMD EPYC)."]}